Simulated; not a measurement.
{"material": "amorphous La₄₂Sc₂₉Al₁₆Hf₁₃ oxynitride with 12% N", "family": "amorphous high-κ oxides", "design": {"base": "La", "second": "Hf", "second_percent": 13, "third": "Sc", "third_percent": 29, "fourth": "Al", "fourth_percent": 16, "nitrogen": 12}, "nominal_atomic_percent": {"Al": 6.46, "Hf": 5.25, "La": 16.96, "N": 7.15, "O": 52.46, "Sc": 11.71}, "method": "One cell of this glass, which learned potentials quenched from the melt and DFT then relaxed. One cell's values scatter about the glass's. Springs kept the hot anions from pairing. So fast a quench leaves more disorder than a real glass has, and the composition may really crystallise or unmix. VASP then calculated the cells in r²SCAN+rVV10 at one k-point, without spin. A cell counts as relaxed if no force is over 0.15 eV/Å. A learned potential proposes how the ions follow a strain or a field, and directions in which it slides are pinned. That can leave one cell's modulus a fifth too high. The moduli are Voigt's averages, an upper bound. Neighbours are counted within 1.32 times the cation's usual distance to its three nearest anions, and their means are over the cations. The mean bond length averages each kind of bond's median. The formation energy is from the elements' crystals and molecules, whose runs had their own cutoff and k-meshes, with no correction. The electrons' responses are plain r²SCAN's. The spectrum is of independent electrons on a finer mesh, with the empty bands raised by HSE06's shift. Tauc's line is fitted where α is 30,000 to 200,000 per cm, and no gap is given where it ends well below the cells' lowest transitions. The index is at 633 nm, from ε∞ in a finite field, with that spectrum's dispersion.", "check_against_measurements": {"summary": "Against measurements on dense films and bulk glasses of oxides and oxynitrides, this method's mean error, and its root-mean-square error in a change, were: density 1% low and 5% (45 cases); Young's modulus 18% low and 21% (29 cases); index 1% high and 3% (34 cases); dielectric constant κ 3% low and 37% (76 cases); Tauc gap 13% low and 23% (31 cases, and 1 with no value). Over amorphous materials of all sorts, they were 1% high and 2% for 50 bond lengths, and 1% high and 13% for 53 coordination numbers. No formation energy or thermal conductivity was compared.", "properties": {"density": {"bar": "met", "least_change_taken_as_resolved": "12%"}, "Young's modulus": {"bar": "missed, with an error in a change of 21% (23% among films), against a bar of 11% and 64% for predicting no change", "least_change_taken_as_resolved": "26%"}, "refractive index": {"bar": "missed, with an error in a change of 4.1% among films, against a bar of 3.5% and 19% for predicting no change", "least_change_taken_as_resolved": "7%"}, "dielectric constant κ": {"bar": "missed, with an error in a change of 37% (45% among films), against a bar of 15% and 90% for predicting no change", "least_change_taken_as_resolved": "57%"}, "Tauc gap": {"bar": "missed, with an error in a change of 23%, against a bar of 9% and 39% for predicting no change", "least_change_taken_as_resolved": "26%"}, "mean bond length": {"bar": "missed, with an error in a change of 2.7% among films, against a bar of 2% and 22% for predicting no change", "least_change_taken_as_resolved": "4%"}, "mean coordination number": {"bar": "missed, with an error in a change of 13% (15% among films), against a bar of 10% and 69% for predicting no change", "least_change_taken_as_resolved": "17%"}}}, "known_limit": "In the comparison with measurements, five of nine films with much La or Zr had a calculated κ of 1.6 to 1.8 times the measured one, though two of LaLuO₃ had a third too little. So a rise in κ that comes from adding either may not be real.", "atoms_in_the_cell": {"Al": 6, "Hf": 5, "La": 17, "N": 7, "O": 52, "Sc": 12}, "density_g_per_cm3": 5.777, "youngs_modulus_gpa": 108.526, "mean_coordination": 6.0, "mean_bond_length_angstrom": 2.268, "formation_energy_ev_per_atom": -3.42, "bulk_modulus_gpa": 107.992, "shear_modulus_gpa": 40.722, "failures": [], "structure_from_the_learned_potential": {"cubic_cell_side_angstrom": 11.205, "positions_angstrom": {"Al": [[5.138, 3.066, 1.607], [0.041, 4.398, 4.211], [3.661, 6.155, 7.883], [0.202, 6.081, 1.206], [1.544, 6.121, 9.775], [1.705, 3.826, 7.345]], "Hf": [[8.988, 6.682, 4.591], [9.51, 10.57, 10.674], [0.705, 1.6, 4.503], [4.256, 9.332, 7.832], [6.898, 0.384, 1.675]], "La": [[3.957, 8.927, 1.486], [3.975, 1.427, 10.213], [7.483, 2.049, 9.783], [5.265, 5.269, 10.551], [4.66, 7.169, 5.016], [10.512, 9.421, 2.542], [9.329, 3.058, 6.722], [0.261, 7.045, 7.064], [7.466, 6.792, 7.421], [7.06, 3.925, 4.004], [7.79, 6.581, 1.316], [6.297, 0.429, 6.414], [6.581, 8.888, 10.138], [3.45, 3.679, 4.689], [9.534, 10.314, 7.027], [9.57, 3.221, 1.491], [1.546, 9.804, 9.712]], "N": [[1.042, 3.526, 5.58], [8.03, 10.563, 5.206], [2.406, 0.545, 4.965], [0.587, 7.671, 9.505], [3.216, 7.647, 6.944], [6.162, 8.795, 7.907], [5.577, 10.378, 2.681]], "O": [[8.101, 0.871, 7.888], [5.203, 3.178, 9.286], [9.175, 8.709, 0.44], [3.725, 3.466, 0.617], [0.728, 8.661, 4.968], [7.817, 1.972, 2.581], [7.553, 6.606, 10.04], [10.137, 3.03, 3.961], [7.547, 4.015, 8.148], [8.71, 5.302, 2.969], [8.962, 9.24, 9.142], [8.758, 8.02, 3.069], [3.32, 4.556, 7.117], [11.02, 6.08, 4.733], [1.882, 2.378, 2.85], [0.503, 2.678, 0.489], [4.837, 2.271, 3.158], [0.076, 10.393, 0.538], [10.987, 0.573, 2.975], [0.709, 7.543, 2.002], [9.407, 7.877, 6.202], [3.976, 9.431, 10.042], [7.674, 2.154, 5.358], [9.487, 1.369, 11.065], [5.595, 7.491, 0.76], [10.787, 11.189, 9.131], [1.067, 5.136, 8.339], [4.491, 0.27, 8.229], [5.39, 5.806, 8.116], [4.573, 2.231, 6.346], [10.402, 0.953, 5.714], [9.605, 6.277, 8.39], [6.967, 7.453, 4.793], [8.446, 10.642, 2.544], [1.84, 0.85, 10.585], [2.147, 10.292, 7.437], [4.462, 9.992, 5.847], [9.957, 5.895, 0.225], [8.423, 5.103, 5.697], [10.017, 3.192, 9.018], [1.809, 2.244, 8.162], [5.422, 4.826, 5.404], [2.934, 5.808, 3.998], [3.297, 6.204, 9.612], [0.411, 4.812, 2.474], [7.408, 10.935, 11.004], [1.482, 5.455, 0.192], [3.124, 8.535, 3.691], [5.799, 1.771, 0.575], [7.941, 3.945, 11.126], [5.96, 4.585, 1.826], [2.886, 11.056, 1.774]], "Sc": [[1.881, 3.783, 1.339], [3.877, 0.481, 3.36], [8.89, 0.925, 4.134], [9.805, 7.555, 10.012], [5.441, 3.889, 7.369], [1.144, 0.815, 1.341], [1.516, 7.183, 3.803], [2.413, 9.665, 5.45], [8.896, 4.819, 9.591], [2.993, 0.976, 6.995], [7.302, 9.357, 3.83], [0.147, 1.857, 9.742]]}}, "structure_relaxed_by_dft": {"cubic_cell_side_angstrom": 11.198, "positions_angstrom": {"Al": [[5.119, 3.03, 1.604], [0.053, 4.398, 4.22], [3.641, 6.137, 7.857], [0.204, 6.11, 1.199], [1.556, 6.132, 9.769], [1.704, 3.818, 7.353]], "Hf": [[9.008, 6.667, 4.583], [9.512, 10.564, 10.682], [0.686, 1.613, 4.517], [4.229, 9.312, 7.811], [6.898, 0.38, 1.68]], "La": [[3.925, 8.884, 1.474], [3.948, 1.482, 10.172], [7.494, 2.063, 9.806], [5.288, 5.27, 10.533], [4.649, 7.1, 4.991], [10.528, 9.444, 2.569], [9.31, 3.041, 6.716], [0.275, 7.07, 7.059], [7.475, 6.798, 7.408], [7.065, 3.917, 3.984], [7.8, 6.598, 1.319], [6.293, 0.405, 6.456], [6.566, 8.893, 10.121], [3.446, 3.623, 4.679], [9.547, 10.304, 7.037], [9.592, 3.239, 1.509], [1.557, 9.824, 9.746]], "N": [[1.019, 3.509, 5.609], [8.024, 10.544, 5.206], [2.369, 0.531, 4.962], [0.594, 7.691, 9.518], [3.182, 7.627, 6.888], [6.147, 8.815, 7.887], [5.593, 10.318, 2.665]], "O": [[8.102, 0.872, 7.907], [5.214, 3.192, 9.257], [9.174, 8.708, 0.448], [3.712, 3.46, 0.617], [0.686, 8.681, 4.889], [7.812, 1.975, 2.57], [7.549, 6.616, 10.011], [10.108, 3.058, 3.983], [7.546, 4.043, 8.156], [8.712, 5.309, 2.963], [8.958, 9.237, 9.14], [8.785, 8.021, 3.08], [3.324, 4.532, 7.101], [11.034, 6.076, 4.749], [1.827, 2.45, 2.881], [0.528, 2.715, 0.491], [4.823, 2.196, 3.145], [0.08, 10.42, 0.566], [10.942, 0.628, 2.97], [0.74, 7.573, 1.983], [9.408, 7.874, 6.194], [3.977, 9.394, 9.997], [7.641, 2.141, 5.359], [9.509, 1.381, 11.059], [5.576, 7.465, 0.74], [10.791, 11.184, 9.138], [1.091, 5.152, 8.331], [4.46, 0.251, 8.233], [5.378, 5.81, 8.052], [4.562, 2.207, 6.344], [10.374, 0.945, 5.715], [9.625, 6.277, 8.385], [6.958, 7.417, 4.761], [8.44, 10.634, 2.552], [1.839, 0.859, 10.615], [2.128, 10.249, 7.441], [4.426, 10.065, 5.819], [9.952, 5.908, 0.224], [8.422, 5.101, 5.694], [10.025, 3.196, 9.008], [1.833, 2.243, 8.183], [5.409, 4.803, 5.366], [2.918, 5.743, 3.919], [3.308, 6.188, 9.589], [0.383, 4.85, 2.478], [7.421, 10.937, 11.002], [1.484, 5.479, 0.193], [3.124, 8.503, 3.7], [5.784, 1.747, 0.559], [7.956, 3.97, 11.125], [5.945, 4.553, 1.832], [2.877, 11.038, 1.845]], "Sc": [[1.885, 3.835, 1.366], [3.939, 0.364, 3.436], [8.875, 0.924, 4.133], [9.8, 7.554, 10.004], [5.449, 3.885, 7.34], [1.169, 0.848, 1.383], [1.514, 7.15, 3.776], [2.369, 9.638, 5.443], [8.916, 4.811, 9.571], [2.982, 0.952, 6.975], [7.305, 9.333, 3.821], [0.148, 1.867, 9.764]]}}, "run_times": ["melt and quench on the learned potential PET-MAD-S 1.6 (with VASP's single points, to correct its pressure), 6 runs (97 to 99 atoms): 3,823 to 11,311 s each on 4 vCPUs (AMD EPYC, Intel Xeon).", "r²SCAN+rVV10 relaxation in VASP, 6 runs (97 to 99 atoms): 621 to 2,097 s each on 16 vCPUs (AMD EPYC, Intel Xeon).", "r²SCAN response to a field in VASP, 4 runs (97 to 99 atoms): 3,315 to 4,180 s each on 16 vCPUs (AMD EPYC).", "r²SCAN+rVV10 force constants in VASP, 4 runs (97 to 99 atoms): 932 to 1,334 s each on 16 vCPUs (AMD EPYC).", "r²SCAN+rVV10 elastic constants in VASP, 6 runs (97 to 99 atoms): 947 to 3,974 s each on 16 vCPUs (AMD EPYC, Intel Xeon).", "HSE06 levels in VASP, 4 runs (97 to 99 atoms): 281 to 511 s each on 16 vCPUs (AMD EPYC, Intel Xeon).", "r²SCAN optical spectrum in VASP, 4 runs (97 to 99 atoms): 936 to 1,893 s each on 16 vCPUs (AMD EPYC, Intel Xeon)."]}